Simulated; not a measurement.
{"formula": "CaFe2AsP", "space_group": "I4mm", "property": "Bader charges", "method": {"name": "r²SCAN, with Bader's analysis of the density", "program": "our DFT code", "known_error": "In our tests on over 100 crystals, our DFT code's and VASP's mean charges of an element differed by 0.01 e in the median, and by about 0.3 e at most, in perchlorates, where our DFT code's match a calculation with all the electrons."}, "notes": ["A Bader charge is not an oxidation state: in a salt it's usually smaller, and in an alloy it also counts how the atoms share the space.", "Our own script averages the atoms' charges, and gives any maximum of the density on a bond between two like atoms of a non-metal or metalloid to those atoms.", "Electrons between the atoms, as in an electride, count as an atom's unless the density has a maximum there.", "The remaining notes are on the crystal's structure and ground state.", "r²SCAN puts the magnetic metals Cr, Fe and Co too low in energy beside many of their compounds, so one that has been made can seem unstable, most of all where that element is among its competing phases.", "In square sheets of Fe in tetrahedra, r²SCAN gives moments that are too large, and often a gap. Real crystals with such sheets are mostly metals, with smaller moments or, as in FeSe and LiFeAs, no magnetic order.", "r²SCAN can give a metal moments that are too large, or that the real one lacks, and can choose the wrong order."], "caution": "The crystal's structure or ground state is in some doubt; see the notes after the results.", "structure": {"cell": {"a": 3.843, "c": 11.767}, "sites": [["Ca", "2a", 0, 0, 0], ["Fe", "4b", 0, 0.5, 0.239], ["As", "2a", 0, 0, 0.3621], ["P", "2a", 0, 0, 0.6343]], "relaxed_in": "r²SCAN", "starting_structure": "a calculated one from the Open Quantum Materials Database"}, "values": {"mean_charges_e": {"Ca": 1.46, "Fe": 0.45, "As": -1.13, "P": -1.23}, "mean_basin_volumes_Å3": {"Ca": 14.0, "Fe": 12.3, "As": 25.4, "P": 22.9}}, "ground_state": {"method": "r²SCAN", "program": "our DFT code", "energy_above_hull_meV_per_atom": 47, "magnetic_order": "antiferromagnetic"}, "notes_on_the_results": {"notes": ["The remaining notes are on the crystal's structure and ground state.", "In its magnetic order, a distortion strains the crystal by up to 1.8%, which is averaged out in the structure that is given."]}, "run_times": {"this_property": ["Our DFT code, r²SCAN single point with Bader charges (10 atoms, 504 k-points, spin-polarised): 43 s on 16 vCPUs (AMD EPYC)."]}}